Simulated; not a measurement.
{"formula": "RbTlSnS3", "space_group": "Cmcm", "property": "spin–orbit splittings at the band edges", "method": {"name": "r²SCAN with spin–orbit coupling", "program": "dft", "known_error": "In our tests on 11 semiconductors with no atom heavier than tellurium, r²SCAN's split-off energies were typically 5% under the measured ones (in Carrier and Wei, arXiv:cond-mat/0403409), while its gaps are usually too narrow, and its spin splittings have had only one test against measurement (Sakano et al., arXiv:1205.3005)."}, "notes": ["The bands, and so the gap, were made self-consistent with spin–orbit coupling, with no atom moved.", "The crystal has an inversion, which with time reversal keeps every level twofold, so no band's spins are split.", "Coordinates of k are in the reciprocal axes of the conventional cell.", "The remaining notes are on the crystal's structure and ground state.", "The gap in r²SCAN+rVV10 is typically 20 to 30% too narrow, by our tests."], "structure": {"cell": {"a": 3.916, "b": 23.091, "c": 7.584}, "sites": [["Rb", "4c", 0, 0.168, 0.25], ["Tl", "4c", 0, 0.9964, 0.25], ["Sn", "4c", 0, 0.3567, 0.25], ["S", "4c", 0, 0.7891, 0.25], ["S", "8f", 0, 0.4151, 0.502]], "relaxed_in": "r²SCAN+rVV10", "starting_structure": "a calculated one, made by putting other elements into a structure from the Materials Project or the Crystallography Open Database and relaxing it with the learned potential PET-OMat"}, "values": {"r²SCAN_gap_without_the_coupling_eV": 1.6, "r²SCAN_gap_with_the_coupling_eV": 1.59, "valence_top_at": "near k = (0.17, 0.04, 0.27)", "conduction_bottom_at": "zone-boundary point k = (0, 1, 0)", "valence_spin_splitting_meV": 0, "valence_spin_splitting_coefficient_α_eV_Å": 0, "conduction_spin_splitting_meV": 0, "conduction_spin_splitting_coefficient_α_eV_Å": 0}, "ground_state": {"method": "r²SCAN+rVV10", "program": "dft", "energy_above_hull_meV_per_atom": 21, "magnetic_order": "none"}, "notes_on_the_results": {"notes": ["Without the coupling, neither edge is a threefold level that lies clear of the other bands, so no split-off energy is given.", "The remaining notes are on the crystal's structure and ground state.", "The crystal's relaxation began in space group C2/m with 12 atoms in the primitive cell, and ended within 0.03 Å of the higher symmetry of space group Cmcm."]}, "run_times": {"this_property": ["r²SCAN single point, 2 runs (12 atoms): 12 s (36 k-points) and 20 s (120 k-points) on 4 vCPUs (Intel Xeon).", "r²SCAN single point with band energies, 2 runs (12 atoms, 36 k-points): 10 s (bands at 63 k-points) and 11 s (bands at 55 k-points) on 16 vCPUs (Intel Xeon).", "r²SCAN+SOC single point with band energies (12 atoms, 36 k-points, with a search for the band edges over many further k-points): 15 s on 16 vCPUs (Intel Xeon).", "Together these used 12 vCPU-minutes."]}}